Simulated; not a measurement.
{"formula": "KBi3O4Cl2", "space_group": "Cmcm", "property": "refractive index and optical absorption", "method": {"name": "r²SCAN by independent particles, moved to HSE06's gap, without excitons, local fields, phonons or spin–orbit coupling", "program": "dft", "known_error": "In our tests on 54 crystals with direct gaps over 1.2 eV, it missed the refractive index measured below the gap by 3% on average, while Abbe numbers were about a quarter too high, and absorption near the edge was often only half the measured."}, "notes": ["If p, d or f levels of Bi form a band edge, spin–orbit coupling mixes them, which can shrink the spread between polarisations.", "The onsets share the error of HSE06's gap. In our tests on 56 compounds of Tl, Pb or Bi, HSE06 without spin–orbit coupling missed the measured gap by 0.5 eV on average, and was usually too wide.", "The remaining notes are on the crystal's structure and ground state.", "With spin–orbit coupling a gap in r²SCAN is usually too narrow, so it needn't be nearer the real one than the gap without."], "caution": "Some of these results are doubtful; see the notes after them.", "values": {"refractive_index_at_long_wavelengths": 2.12, "electronic_permittivity": 4.49, "refractive_index_at_589_nm": 2.19, "refractive_index_at_589_nm_by_polarisation": {"along a": 2.24, "along b": 2.1, "along c": 2.23}, "birefringence_at_long_wavelengths": 0.129, "birefringence_at_589_nm": 0.142, "abbe_number": 22, "onset_of_direct_absorption_at_1_per_μm_eV": 3.78, "onset_above_band_gap_eV": 0.14, "onset_of_direct_absorption_at_10_per_μm_eV": 4.72, "direct_absorption_at_589_nm_per_μm": 0, "efficiency_of_an_ideal_solar_cell_0.5_μm_thick_by_direct_absorption_percent": 0.4}, "structure": {"cell": {"a": 5.581, "b": 12.748, "c": 11.09}, "sites": [["K", "4c", 0, 0.1185, 0.25], ["Bi", "4c", 0, 0.838, 0.25], ["Bi", "8f", 0, 0.3373, 0.0061], ["O", "16h", 0.2354, 0.2455, 0.6191], ["Cl", "4a", 0, 0, 0], ["Cl", "4c", 0, 0.4861, 0.25]], "relaxed_in": "r²SCAN", "starting_structure": "a guess, made by putting other elements into another crystal's structure, and relaxing or resizing it with learned potentials"}, "ground_state": {"method": "r²SCAN", "program": "dft", "energy_above_hull_meV_per_atom": 0, "magnetic_order": "none"}, "notes_on_the_results": {"notes": ["Every transition is moved up by 0.57 eV, which makes the least direct gap 3.67 eV, as in HSE06. The band gap in HSE06 is 3.64 eV, and without phonons nothing is absorbed between the two.", "The transition across r²SCAN's least direct gap, at Γ, is allowed: its Kane energy 2|p|²/m is 1.13 eV, as a mean over polarisations (0.00 along a, 3.4 along b and 0.00 along c).", "Some polarisation reaches 1 per μm at 3.68 eV, and at 4.38 eV all of them do, a spread of 0.69 eV. By axis, it is first reached at 4.38 eV along a, 3.68 eV along b and 4.33 eV along c.", "Up to 11 eV, the mean ε₂, smoothed by 0.1 eV, has a peak of 7.5 at 6.3 eV.", "Spin–orbit coupling, which is left out, narrows the least direct gap by 0.28 eV, and may move the onsets by as much.", "The remaining notes are on the crystal's structure and ground state.", "Without spin–orbit coupling, a wide gap in r²SCAN of an oxide of Bi is typically within about 10% of the measured edge of absorption."]}, "run_times": {"this_property": ["HSE06 single point with band energies (20 atoms, 24 k-points, bands at 5 k-points): 39 s on 16 vCPUs (Intel Xeon).", "r²SCAN single point with independent-particle optics (20 atoms, 48 k-points, 24-point k-mesh for the optics, 169 bands, k·p interpolation between the k-points): 47 s on 4 vCPUs (AMD EPYC).", "r²SCAN single point with independent-particle optics (20 atoms, 48 k-points, 1 k-point for the optics, 37 empty bands): 14 s on 4 vCPUs (AMD EPYC).", "Together these used 14 vCPU-minutes."]}}